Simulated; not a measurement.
{"formula": "LaAg6Al2", "space_group": "P4/mmm", "property": "relaxed structure and formation energy", "method": {"name": "r²SCAN", "program": "dft", "known_error": "On alloys and other crystals with few anions or none in our tests, it missed measured formation enthalpies by 0.05 eV per atom and volumes by 1.5% on average. Its competing phases and elements may have used any of our builds. Put on one zero, their energies agreed within 0.13 meV per atom in nine of ten, but about one magnetic run in fifty ended in another state."}, "notes": ["A learned potential took the relaxation's first steps, and DFT finished it. No distortion of lower symmetry was looked for, except any that an order of spins or orbitals brings, so the crystal may be unstable against one.", "The hull is built from a list of measured and predicted phases of these elements, in the same method. Most of those were relaxed by a learned potential and then loosely by DFT, which in a few left the potential's cell as it was.", "In our tests the cohesive energies of 22 transition metals missed by 0.4 eV per atom on average, and a compound carries its elements' errors in proportion.", "The states at the Fermi level are averaged over about 0.1 eV.", "A label such as Ag1 counts that element's sites, in the structure's order.", "The formation energy is relative to double hcp La, fcc Ag and fcc Al.", "Our list of phases has no other structure of this formula, so none was compared."], "structure": {"cell": {"a": 4.516, "c": 8.694}, "sites": [["La", "1a", 0, 0, 0], ["Ag", "1b", 0, 0, 0.5], ["Ag", "1d", 0.5, 0.5, 0.5], ["Ag", "4i", 0, 0.5, 0.2998], ["Al", "2h", 0.5, 0.5, 0.1485]], "relaxed_in": "r²SCAN", "before_relaxation": {"source": "a calculated one from the Alexandria database", "space_group": "P4/mmm", "cell": {"a": 4.436, "c": 9.189}, "sites": [["La", "1a", 0, 0, 0], ["Ag", "1b", 0, 0, 0.5], ["Ag", "1d", 0.5, 0.5, 0.5], ["Ag", "4i", 0, 0.5, 0.2938], ["Al", "2h", 0.5, 0.5, 0.1404]]}}, "values": {"formation_energy_eV_per_atom": -0.2, "energy_above_hull_meV_per_atom": 39, "cohesive_energy_eV_per_atom": 3.35, "band_gap_eV": 0.0, "states_at_fermi_level_per_eV_per_atom": 0.39, "unenhanced_sommerfeld_coefficient_mJ_per_K2_per_mol_of_atoms": 0.92, "density_g_per_cm3": 7.87, "volume_Å3_per_atom": 19.7, "magnetic_order": "none", "dimensions_of_bonding": 3, "is_polar": false, "nearest_neighbours_Å": {"Al–Al": 2.58, "Ag–Al": 2.61, "Ag–Ag": 2.85, "La–Al": 3.44}, "neighbours": {"La": "8 Al at 3.44 Å and 8 Ag at 3.45 Å", "Ag1": "12 Ag (8 at 2.85 and 4 at 3.19 Å) [distorted cuboctahedron]", "Ag2": "12 Ag (8 at 2.85 and 4 at 3.19 Å) and 2 Al at 3.06 Å", "Ag3": "2 Al at 2.61 Å, 8 Ag (4 at 2.85 and 4 at 3.19 Å) and 2 La at 3.45 Å", "Al": "1 Al at 2.58 Å, 5 Ag (4 at 2.61 and 1 at 3.06 Å) and 4 La at 3.44 Å"}, "lowest_mixture_of_other_formulas": [{"formula": "LaAg3Al2", "space_group": "Cmmm", "share_of_atoms": 0.667, "formation_energy_eV_per_atom": -0.359, "structure_is_from": "the Materials Project"}, {"formula": "Ag", "share_of_atoms": 0.333}], "energy_above_that_mixture_meV_per_atom": 39}, "notes_on_the_results": {"notes": ["No lower state came from starting with parallel or opposed spins."]}, "run_times": {"relaxation_and_ground_state": ["The learned potential PET-MAD, first guess at the structure, which DFT may not use (9 atoms): 14 s on 4 vCPUs (Intel Xeon).", "r²SCAN single point, 12 runs: from 11 s (9 atoms, 192 k-points, light settings) to 50 s (18 atoms, 96 k-points, spin-polarised, light settings) on 4 vCPUs, summing to 4.6 min.", "r²SCAN single point (18 atoms, 128 k-points, spin-polarised, light settings): 16 s on 16 vCPUs (AMD EPYC).", "r²SCAN relaxation, 2 runs (9 atoms): 14 s (192 k-points, 4 steps) and 31 s (216 k-points, 9 steps) on 4 vCPUs (AMD EPYC).", "r²SCAN relaxation (9 atoms, 486 k-points, 6 steps): 12 s on 16 vCPUs (AMD EPYC).", "r²SCAN single point with band energies (9 atoms, 294 k-points, bands at 126 k-points): 6 s on 16 vCPUs (Intel Xeon).", "Together these used 32 vCPU-minutes."]}}